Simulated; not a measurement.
{"formula": "Cu2Al", "space_group": "P-3m1", "property": "optical response and colour of a metal", "method": {"name": "r²SCAN", "program": "dft", "known_error": "In our tests on 21 metals, its reflectance near 633 nm missed the measured one by 4 percentage points in the median, but by 19 to 28 in copper, TiN and AuAl₂, and in an earlier test by 38 in VN."}, "notes": ["The spectrum is that of independent particles, without local fields or spin–orbit coupling. The free electrons' damping isn't calculated, but taken as 0.1 eV. The transitions between bands are smeared by 0.1 eV, and their lifetimes, which would smooth peaks and dips, are left out.", "A reflectance is a flat surface's at normal incidence, and the colour is that of its mirror reflection in daylight. They and ε are means over polarisations. The film is free-standing and has that mean ε, and the sunlight is AM1.5G. The sphere is far smaller than the wavelength, and a value for a range is a mean over photon energy. The dip is the lowest clear local minimum from 390 to 750 nm, and its place is only rough.", "r²SCAN puts the filled d bands of Cu too high, so any transitions from them begin too low, in a true metal by some tenths of an eV.", "The lowest plasmon is taken as the first energy at which ε₁ rises through zero with an ε₂ under 2, or under 5 if that zero is sharp. The strongest peak of energy loss can lie far higher. Over 8 eV ε₁ often grazes zero, so the plasmon can be many eV wide, and another zero could have counted. Its energy hasn't been tested against measurement."], "caution": "The crystal's structure or ground state is in some doubt; see the notes after the results.", "structure": {"cell": {"a": 4.111, "c": 5.055}, "sites": [["Cu", "1a", 0, 0, 0], ["Cu", "1b", 0, 0, 0.5], ["Cu", "2d", "1/3", "2/3", 0.1772], ["Al", "2d", "1/3", "2/3", 0.6827]], "relaxed_in": "r²SCAN", "starting_structure": "a calculated one from the Alexandria database"}, "values": {"unscreened_plasma_energy_of_free_electrons_eV": 8.13, "least_unscreened_plasma_energy_over_polarisations_eV": 7.52, "polarisation_of_plasmon_and_onset": "across c", "lowest_plasmon_eV": 15.98, "interband_onset_eV": null, "reflectance_percent": {"450 nm": 55, "550 nm": 50, "633 nm": 39, "650 nm": 43}, "permittivity_at_633_nm": {"ε1": -0.09, "ε2": 9.0}, "dip_in_reflectance": {"wavelength_nm": 630, "reflectance_percent": 39}, "interband_ε2": {"0.5 eV": 31, "0.75 eV": 15, "1 eV": 6.8, "1.25 eV": 3.6, "1.5 eV": 3.3, "2 eV": 9.3, "3 eV": 16, "5 eV": 6.4}, "plasmonic_quality_−ε1/ε2_at_633_nm": 0.01, "colour_CIELAB": {"L*": 75, "a*": -5, "b*": -7, "C*": 8}, "sunlight_absorbed_by_an_opaque_piece_percent": 29, "daylight_through_a_10_nm_film_percent": 29, "width_of_hyperbolic_range_eV": 0.0, "absorption_of_a_small_sphere_in_water_um2_per_um3": {"400 to 700 nm": 17, "700 to 1350 nm": 4.4}, "mean_interband_ε2_from_800_to_2500_nm": 9.5}, "ground_state": {"method": "r²SCAN", "program": "dft", "energy_above_hull_meV_per_atom": 18, "magnetic_order": "none"}, "notes_on_the_results": {"notes": ["The free electrons' plasma energy is 8.13 eV (8.4 across c and 7.5 along c). The plasmon is given for light polarised across c, where the crystal conducts best. That polarisation's ε₁ first rises through zero at 2.01 eV, but with an ε₂ of 12 that is too damped to count as a plasmon. The lowest zero that is sharp, or has little loss, is the plasmon at 15.98 eV. By axis, the lowest plasmons are: none under 8 eV (a zero at 2.01 eV is too damped) across c and 1.92 eV along c.", "Up to 8 eV, the mean ε₂ of the transitions between bands has a local peak of 17 at 2.6 eV. For light polarised across c, the ε₂ of the transitions between bands is already over 1 at 0.3 eV, the lowest energy that is looked at, so no onset is given. A clear window, in which it stays under 1 just above the plasmon, is looked for only where the plasmon lies under 5 eV.", "At 633 nm, by axis, ε is −1.0 + 11i across c and 1.8 + 5.3i along c. Depending on the polarisation, it reflects 46% across c and 26% along c, a contrast of 19 points by the unrounded values.", "Between 0.5 and 5 eV, a small sphere of it in water absorbs with its most prominent peak at 1.85 eV, where its cross-section for each volume is 33 μm² per μm³ and ε is −3.6 + 3.6i for the polarisation that absorbs most. By 5 eV that cross-section has risen further, to 80. The sphere's plasmon needs ε₁ near −3.5 and a small ε₂.", "From 2.21 eV to 2.57 eV, ε₁ is negative for one polarisation and positive for another, and that is the widest of several such stretches. But to count as hyperbolic it has to be larger in size than ε₂ in both, and no such range is 0.05 eV wide. Within that stretch it comes nearest at 2.44 eV, where ε is −1.9 + 17i across c and 2.0 + 18i along c.", "The remaining notes are on the crystal's structure and ground state.", "The crystal's relaxation began in space group C2/m with 6 atoms in the primitive cell, and ended within 0.03 Å of the higher symmetry of space group P-3m1.", "Another structure of this formula, one built by analogy with a form of Ag₂Al, in space group Cmcm, lies 10 meV per atom below the crystal."]}, "run_times": {"this_property": ["r²SCAN single point with independent-particle optics (6 atoms, 847 k-points, 67 bands, k·p interpolation between the k-points): 93 s on 4 vCPUs (Intel Xeon)."]}}